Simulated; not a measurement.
{"formula": "CrMn3Pt12", "space_group": "P4/mmm", "property": "magnetic ground state among collinear orders", "method": {"name": "r²SCAN", "program": "dft", "known_error": "On metals of V to Ni other than oxides and halides in our tests, it told rightly whether a magnet has a net moment or is an antiferromagnet in 82 of 96, made strong magnets' net moments 14% too large on average, and gave moments to 13 of 22 that have no magnetic order. Its competing phases and elements may have used any of our builds. Put on one zero, their energies agreed within 0.13 meV per atom in nine of ten, but about one magnetic run in fifty ended in another state."}, "notes": ["The moments are spins alone, and a site's is that within a sphere whose radius is about 0.4 of its atom's shortest bond.", "A label such as Mn1 counts that element's sites, in the structure's order.", "The values with spin–orbit coupling rest on a further run, with no atom moved and the spins started along c. All the others leave it out.", "The polarisation is averaged over about 0.1 eV.", "Moments that are too large can reverse the polarisation's sign, as they do in iron.", "r²SCAN puts the magnetic metals Cr, Fe and Co too low in energy beside many of their compounds, so one that has been made can seem unstable, most of all where that element is among its competing phases.", "In our tests r²SCAN made most magnetic metals' net moments too large, a few by over half. A weak moment can be several times too large, and even a large one may not be real."], "caution": "Some of these results are doubtful; see the notes after them.", "structure": {"cell": {"a": 3.907, "c": 15.606}, "sites": [["Cr", "1a", 0, 0, 0], ["Mn", "1b", 0, 0, 0.5], ["Mn", "2g", 0, 0, 0.2498], ["Pt", "1c", 0.5, 0.5, 0], ["Pt", "1d", 0.5, 0.5, 0.5], ["Pt", "2h", 0.5, 0.5, 0.2493], ["Pt", "4i", 0, 0.5, 0.1234], ["Pt", "4i", 0, 0.5, 0.3747]], "relaxed_in": "r²SCAN", "starting_structure": "a calculated one from the Alexandria database"}, "values": {"magnetic_order": "ferromagnetic", "kind_of_order_is_decided_in_this_method": true, "net_moment_μB_per_formula_unit": 16.75, "magnetisation_T": 0.82, "site_moments_μB": {"Cr": 2.97, "Mn1": 4.07, "Mn2": 4.08, "Pt1": 0.06, "Pt2": 0.2, "Pt3": 0.17, "Pt4": 0.08, "Pt5": 0.19}, "spin_polarisation_at_fermi_level_percent": 28, "with_spin_orbit": {"sizes_of_spin_moments_μB": {"Cr": 2.99, "Mn": 4.06, "Pt": {"from": 0.02, "to": 0.16}}, "net_spin_moment_μB_per_formula_unit": 16.39}, "without_it_on_the_same_k_points": {"sizes_of_spin_moments_μB": {"Cr": 2.98, "Mn": 4.07, "Pt": {"from": 0.03, "to": 0.17}}, "net_spin_moment_μB_per_formula_unit": 16.47}, "list_of_orders": [{"order": "parallel spins", "energy_meV_per_magnetic_atom": 0}, {"order": "Cr opposed to Mn (spins opposed in all of the Cr–Mn2 pairs at 3.90 Å, none of the Cr–Cr pairs at 3.90 Å and none of the Mn1–Mn2 pairs at 3.91 Å)", "energy_meV_per_magnetic_atom": 4.2}, {"order": "spins opposed in none of the Cr–Mn2 pairs at 3.90 Å, none of the Cr–Cr pairs at 3.90 Å and all of the Mn1–Mn2 pairs at 3.91 Å", "energy_meV_per_magnetic_atom": 9.0}]}, "ground_state": {"method": "r²SCAN", "program": "dft", "energy_above_hull_meV_per_atom": 2}, "notes_on_the_results": {"notes": ["By their coarse meshes of k-points, the list's energies can be several meV off.", "This is the lowest state found from 13 collinear starts. The list's distances and energies, per Cr or Mn atom, are from rougher runs with fewer k-points, on the structure relaxed from parallel spins. With the two compared states relaxed and with the full k-points, the best other state lies 12.1 meV per Cr or Mn atom higher. The list leaves out further states, from +21 up."]}}